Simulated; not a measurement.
{"formula": "La2MgCo9", "space_group": "R3m", "property": "orbital make-up of the electronic states", "method": {"name": "r²SCAN, with Löwdin's projections of the states", "program": "our DFT code", "known_error": "In our tests on 61 crystals, our DFT code and VASP agreed within 0.05 eV on a centre and 1 point on a share nine times in ten, but another choice of orbitals often changes a share by 10 to 60% of itself, and typically moves a centre by 0.1 eV, or by 0.3 for an early metal's d and 0.7 for a metal's p."}, "notes": ["Our DFT code projects the states on free atoms' orbitals, made orthogonal by Löwdin's method, and our own script averages over energy, so counts and shares are approximate.", "A shell's centre is the mean energy of the middle 80% of its filled states, over all its element's atoms, and its marks are the means around their 10% and 90% points. Its count includes its share of the bonds, so a formally empty shell has one too.", "Energies are from the Fermi level, and states are counted down to −12 eV, or −17 for La 5d. A shell may have gaps between its marks, so its centre is a mean and needn't be a level. Weight in a distant band can pull a mark far out, and the centre too.", "Densities of states are of both spins, and are converged to about 5%, except beside narrow peaks and in dips. Those at the Fermi level are averaged over about 0.1 eV, so beside a steep edge they take in its tail.", "The rest of the states lies in shells that aren't named, such as most elements' outer s, or in no orbital, as between the atoms. Most metals' empty p shells aren't projected on, so their neighbours' counts and shares take in part of that weight.", "The d shell of La is wide enough to take in part of the neighbours' states, so its weight in the filled states and at the Fermi level can be too high.", "The f shell of La is empty in the free atom, so its count is mixed in from other states, and its weight in the filled states and at the Fermi level depends much on the projection.", "The remaining notes are on the crystal's structure and ground state.", "r²SCAN puts the magnetic metals Cr, Fe and Co too low in energy beside many of their compounds, so one that has been made can seem unstable, most of all where that element is among its competing phases.", "r²SCAN can give a metal moments that are too large, or that the real one lacks, and can choose the wrong order."], "structure": {"cell": {"a": 5.138, "c": 23.593}, "sites": [["La", "3a", 0, 0, 0], ["La", "3a", 0, 0, 0.1466], ["Mg", "3a", 0, 0, 0.2864], ["Co", "3a", 0, 0, 0.4721], ["Co", "3a", 0, 0, 0.6448], ["Co", "3a", 0, 0, 0.8149], ["Co", "9b", 0.1623, 0.8377, 0.5593], ["Co", "9b", 0.1703, 0.8297, 0.3955]], "relaxed_in": "r²SCAN", "starting_structure": "a guess, made by putting other elements into another crystal's structure, and relaxing or resizing it with learned potentials"}, "values": {"filled_shells": {"La 5d": {"electrons_per_atom": 2.8, "centre_eV": -2.77, "lower_mark_eV": -5.0, "upper_mark_eV": -0.6}, "La 4f": {"electrons_per_atom": 0.2, "centre_eV": -1.84, "lower_mark_eV": -3.7, "upper_mark_eV": -0.3}, "Co 3d": {"electrons_per_atom": 7.8, "centre_eV": -2.5, "lower_mark_eV": -4.2, "upper_mark_eV": -0.8}}, "states_at_the_fermi_level_per_eV_per_atom": 0.92, "mean_states_per_eV_per_atom_in_ranges_from_the_fermi_level": {"−1.5 to 0 eV": 1.03, "−0.3 to 0 eV": 0.88, "0 to 0.3 eV": 0.79, "0 to 1.5 eV": 1.01}, "shares_at_the_fermi_level_percent": {"Co 3d": 78, "La 5d": 8, "La 4f": 2, "the rest": 12}, "states_at_the_fermi_level_per_eV_per_atom_of_its_element": {"La 5d": 0.44, "La 4f": 0.11, "Co 3d": 0.95}}, "ground_state": {"method": "r²SCAN", "program": "our DFT code", "energy_above_hull_meV_per_atom": 100, "magnetic_order": "ferromagnetic"}, "notes_on_the_results": {"notes": ["Within 1.5 eV of the Fermi level the density of states, per eV and atom and averaged over about 0.1 eV, is highest (1.42) at −1.30 eV. Within 1.5 eV of the Fermi level it is lowest (0.56) at +1.35 eV."]}, "run_times": {"this_property": ["Our DFT code, r²SCAN single point with density of states (12 atoms, 8×8×8 k-mesh, 15×15×15 k-mesh for the density of states, spin-polarised): 3.2 min on 16 vCPUs (AMD EPYC)."]}}